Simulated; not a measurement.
{"formula": "AuSe", "space_group": "C2/m", "property": "relaxed structure and ground state", "method": {"name": "RPBE", "program": "dft", "in_general": "The crystal is relaxed with density functional theory in a plane-wave PAW code, using RPBE, a GGA functional, with spin. DFT starts from a learned potential's guess (PET-MAD or PET-OMat) where that lies near the starting structure, and from the starting structure too where the guess goes far. A few collinear magnetic orders are tried wherever a moment survives, and the relaxation keeps the starting symmetry unless such an order lowers it. All this is at 0 K, for perfectly ordered crystals, without zero-point energy, spin–orbit coupling, a Hubbard U or long-range dispersion forces.", "caveats": ["Another known form has the same space group, so a measurement may be of that."]}, "caution": "Some of these results are doubtful; see the notes after them.", "structure": {"cell": {"a": 13.489, "b": 3.778, "c": 6.531, "beta": 96.14}, "sites": [["Au", "2a", 0, 0, 0], ["Au", "2d", 0, 0.5, 0.5], ["Se", "4i", 0.092, 0, 0.6973]], "relaxed_in": "RPBE", "starting_structure": "a measured one from the Crystallography Open Database", "before_relaxation": {"space_group": "C2/m", "cell": {"a": 8.355, "b": 3.663, "c": 6.262, "beta": 106.03}, "sites": [["Au", "2a", 0, 0, 0], ["Au", "2d", 0, 0.5, 0.5], ["Se", "4i", 0.162, 0, 0.732]]}}, "values": {"volume_Å3_per_atom": 41.36, "density_g_per_cm3": 5.54, "formation_energy_eV_per_atom": -0.173, "band_gap_eV": 1.04, "least_direct_gap_eV": 1.47, "magnetic_order": "none"}, "measured": ["The calculation began from the structure of COD 1510294 (Rabenau and Schulz, Journal of the Less Common Metals, 1976, doi:10.1016/0022-5088(76)90235-6)."], "notes_on_the_results": {"notes": ["Relaxed AuSe: space group C2/m, 4 atoms in the primitive cell, 41.36 Å³ per atom, 5.54 g/cm³", "Neighbours: Au1 has 2 Se at 2.44 Å (180° apart). Au2 has 4 Se at 2.54 Å [AuSe₄ square, angles 84 to 96°]. Se has 3 Au (1 at 2.44 and 2 at 2.54 Å). The shortest Au–Au distance is 3.77 Å.", "The strongest bonds, judged by their lengths, form layers, and the shortest contact between those is Se–Se at 5.54 Å.", "DFT ends in this structure from a learned potential's guess, which lay near the starting structure.", "Formation energy: −0.173 eV per atom, from fcc Au (space group Fm-3m) and trigonal Se (space group P3_121).", "Magnetism: no moments survive from a start with parallel spins.", "Band gap (RPBE): 1.04 eV, indirect, from the zone-boundary point k = (1, 0, −0.5) to a point near k = (0.91, 0.28, 0.01). The least direct gap is 1.47 eV, at a point near k = (0.67, 0.18, 0.33). Here k is in the reciprocal axes of the conventional cell."], "on_the_method": {"caveats": ["Its layers, chains or molecules are all but unbound in this functional, so its volume probably depends on where the relaxation stopped."]}}, "run_times": {"this_calculation": ["RPBE single point (4 atoms, 98 k-points, spin-polarised): 6 s on 4 vCPUs (AMD EPYC).", "RPBE relaxation, 3 runs (4 atoms): from 8 s (60 k-points, 4 steps) to 49 s (400 k-points, 20 steps) on 4 vCPUs (AMD EPYC), summing to 71 s.", "RPBE single point with band energies, 3 runs (4 atoms, 60 k-points): from 6 s (bands at 53 k-points) to 7 s (bands at 134 k-points) on 4 vCPUs (AMD EPYC), summing to 19 s.", "Together these used 6.4 vCPU-minutes."]}}